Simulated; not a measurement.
{"formula": "TmPO4", "space_group": "I4_1/amd", "property": "surface energy and band edges", "of": {"face": "(1 0 0)", "termination": "O, with TmPO2 at 1.20 Å beneath it as cut"}, "method": {"name": "r²SCAN on a slab, with HSE06 for the band edges that are marked so", "program": "our DFT code", "known_error": "In our tests on ten faces, ionisation energies were on average 0.4 eV off in HSE06 and 0.8 in r²SCAN, and up to 1.1 and 1.7 too low (MgO), and seven faces' affinities 0.3 and 0.4 eV off on average, and up to 0.9 and 1.2; the surface energy is untested."}, "notes": ["The band edges are the crystal's own, and leave out the face's states in the gap.", "The cut breaks 9.9 Tm–O (2.26 Å) bonds per nm², for the two new faces together.", "The band edges leave out the 4f levels of Tm, which may really lie in the gap and set the ionisation energy or the affinity.", "The slab is bare and stoichiometric. A learned potential (PET-OMat) chose its cut and starting positions, from which r²SCAN relaxed it, with its middle held. A reconstruction may have been missed.", "The remaining notes are on the crystal's structure and ground state.", "Tm is calculated as trivalent, with its 4f electrons held in the core, so their moment and levels are left out. Its PAW file is pslibrary's, regenerated with an added f projector that was set by agreement with VASP.", "Tm's empty 4f level may really lie below the conduction band, and narrow the gap.", "The gap in r²SCAN is usually too narrow, unless a real 4f level lies inside it."], "caution": "Some of these results are doubtful; see the notes after them.", "structure": {"origin_choice": 2, "cell": {"a": 6.803, "c": 5.947}, "sites": [["Tm", "4a", 0, 0.75, 0.125], ["P", "4b", 0, 0.25, 0.375], ["O", "16h", 0, 0.0735, 0.2129]], "relaxed_in": "r²SCAN", "starting_structure": "a measured one from the Crystallography Open Database", "slab": {"atoms": 60, "thickness_A": 17.0, "surface_cell": {"a": 5.95, "b": 6.8, "gamma": 90.0}}}, "values": {"surface_energy_J_per_m2": 0.82, "ionisation_energy_eV": 8.12, "electron_affinity_eV": 1.13, "ionisation_energy_hse06_eV": 8.95, "electron_affinity_hse06_eV": 0.82, "gap_at_face_eV": 5.76, "filled_surface_states_above_valence_top_eV": 0.45, "empty_surface_states_below_conduction_bottom_eV": 0.78, "tensile_surface_stress_averaged_over_directions_N_per_m": 1.6, "outer_atoms_move_out_from_slab_middle_A": {"O": -0.01}}, "ground_state": {"method": "r²SCAN", "program": "our DFT code", "energy_above_hull_meV_per_atom": 0, "magnetic_order_without_4f_moments": "none"}, "notes_on_the_results": {"notes": ["The gap is wider than any in our tests, so the band edges may be off by more than in those.", "The remaining notes are on the crystal's structure and ground state.", "Learned potentials relaxed some other structures of this formula and put them higher, and DFT didn't calculate them, so one may still be lower."]}, "run_times": {"this_property": ["The learned potential PET-OMat, first guess at the structure, which DFT may not use (12 atoms): 6 s on 4 vCPUs (AMD EPYC).", "The learned potential PET-OMat, screening and relaxations of candidate slabs, 3 runs (at most 128 atoms): from 63 s (1 face) to 7.1 min (13 faces) on 16 vCPUs, summing to 9.6 min.", "Our DFT code, r²SCAN relaxation in a fixed cell, 6 runs (9 k-points, cell with vacuum): from 6 s (36 atoms, 6 steps) to 24 s (60 atoms, 6 steps) on 16 vCPUs, summing to 84 s.", "Our DFT code, r²SCAN single point, 7 runs: from 9 s (12 atoms, 80 k-points) to 39 s (36 atoms, 12 k-points, cell with vacuum) on 4 vCPUs (Intel Xeon), summing to 2.5 min.", "Our DFT code, r²SCAN single point, 5 runs (cell with vacuum): from 12 s (36 atoms, 16 k-points) to 29 s (60 atoms, 16 k-points) on 16 vCPUs (Intel Xeon), summing to 1.7 min.", "Our DFT code, r²SCAN single point with band energies, 3 runs (60 atoms, cell with vacuum): from 28 s (16 k-points, bands at 24 k-points) to 67 s (16 k-points, bands at 38 k-points) on 16 vCPUs (Intel Xeon), summing to 2.7 min.", "Our DFT code, r²SCAN single point with band energies, 2 runs (12 atoms, bands at 1 k-point): 9 s (32 k-points) and 9 s (45 k-points) on 4 vCPUs (Intel Xeon).", "Our DFT code, HSE06 single point with band energies (12 atoms, 32 k-points, bands at 1 k-point): 15 s on 16 vCPUs (AMD EPYC).", "Our DFT code, HSE06 single point, 3 runs (36 atoms, cell with vacuum): from 2.4 min (6 k-points) to 6.4 min (9 k-points) on 16 vCPUs (Intel Xeon), summing to 12 min.", "Together these used 7.6 vCPU-hours.", "These runs were for 3 cuts of its faces together."]}}